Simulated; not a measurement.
{"formula": "HfMoSi", "space_group": "Pnma", "property": "Raman spectrum", "method": {"name": "harmonic modes at Γ, from force constants by perturbation theory in r²SCAN", "program": "The DFT code, with our own scripts for the modes and their symmetries", "known_error": "In our tests on 8 metals, half of 23 measured Raman lines were met within 2.1%, but three were 13 to 15% off."}, "notes": ["Only a few kinds of bond are examined in naming a mode's motion, so it may also stretch others.", "The lines' areas aren't calculated.", "The k-points can move a metal's low modes far: in our tests a denser mesh raised one by half in one metal, and made a large imaginary one real in another.", "The values leave out spin–orbit coupling."], "caution": "Some of these results are doubtful; see the notes after them.", "values": {"lines_allowed_by_symmetry": 18, "strongest_line_cm-1": null, "strongest_line_percent_of_area": null, "strongest_line_efficiency_1e-9_per_cm_per_sr": null, "total_efficiency_1e-9_per_cm_per_sr": null, "lines": [{"frequency_cm-1": 101, "symmetry": "Ag", "kinetic_energy_and_motion": "Hf 90%"}, {"frequency_cm-1": 115, "symmetry": "B1g", "kinetic_energy_and_motion": "Hf 95%"}, {"frequency_cm-1": 116, "symmetry": "Ag", "kinetic_energy_and_motion": "Hf 83%"}, {"frequency_cm-1": 125, "symmetry": "B2g", "kinetic_energy_and_motion": "Hf 97%"}, {"frequency_cm-1": 136, "symmetry": "B2g", "kinetic_energy_and_motion": "Hf 99%"}, {"frequency_cm-1": 138, "symmetry": "B3g", "kinetic_energy_and_motion": "Hf 100%"}, {"frequency_cm-1": 181, "symmetry": "B3g", "kinetic_energy_and_motion": "Mo 88%"}, {"frequency_cm-1": 186, "symmetry": "Ag", "kinetic_energy_and_motion": "Mo 68%, Si 16%, Hf 16%"}, {"frequency_cm-1": 199, "symmetry": "B1g", "kinetic_energy_and_motion": "Mo 94%"}, {"frequency_cm-1": 214, "symmetry": "Ag", "kinetic_energy_and_motion": "Mo 90%"}, {"frequency_cm-1": 216, "symmetry": "B2g", "kinetic_energy_and_motion": "Mo 93%"}, {"frequency_cm-1": 232, "symmetry": "B2g", "kinetic_energy_and_motion": "Mo 92%"}, {"frequency_cm-1": 340, "symmetry": "B2g", "kinetic_energy_and_motion": "Si 89%; stretches Mo–Si"}, {"frequency_cm-1": 347, "symmetry": "Ag", "kinetic_energy_and_motion": "Si 87%"}, {"frequency_cm-1": 370, "symmetry": "B1g", "kinetic_energy_and_motion": "Si 91%; stretches Mo–Si"}, {"frequency_cm-1": 376, "symmetry": "B3g", "kinetic_energy_and_motion": "Si 88%; stretches Mo–Si"}, {"frequency_cm-1": 400, "symmetry": "B2g", "kinetic_energy_and_motion": "Si 95%; stretches Mo–Si"}, {"frequency_cm-1": 417, "symmetry": "Ag", "kinetic_energy_and_motion": "Si 79%, Mo 20%; stretches Mo–Si"}], "optical_modes_by_where_symmetry_allows_them": {"Raman": "6Ag + 3B1g + 6B2g + 3B3g", "infrared": "5B1u + 2B2u + 5B3u", "neither Raman nor infrared": "3Au"}}, "structure": {"cell": {"a": 6.928, "b": 3.486, "c": 8.174}, "sites": [["Hf", "4c", 0.044, 0.25, 0.1674], ["Mo", "4c", 0.1338, 0.25, 0.5625], ["Si", "4c", 0.2565, 0.25, 0.8631]], "relaxed_in": "r²SCAN", "starting_structure": "a calculated one from the Materials Project"}, "ground_state": {"method": "r²SCAN", "program": "dft", "energy_above_hull_meV_per_atom": 0, "magnetic_order": "none"}, "notes_on_the_results": {"notes": ["In r²SCAN the crystal has no gap, so any laser would be in resonance.", "A separate calculation of its harmonic spectrum, by frozen waves, found no imaginary mode at its own wavevectors."]}, "run_times": {"this_property": ["r²SCAN DFPT Γ-point phonons with their ground state (12 atoms, 432 k-points): 44 min on 16 vCPUs (Intel Xeon)."]}}